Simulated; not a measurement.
{"formula": "Cu2CdSnTe4", "space_group": "I-42m", "property": "core-level binding energy in X-ray photoemission", "of": {"line": "Cd 3d5/2"}, "method": {"name": "HSE06 without the valence electrons' spin–orbit coupling, with a core electron taken out of one atom in a supercell of 64 atoms, and the valence electrons relaxed (ΔSCF)", "program": "dft", "known_error": "In our tests without moments, this calculation in HSE06 put 15 measured lines of elements past Ti too low by 0.4 to 2.8 eV, so only differences between one element's crystals should be set against measurements."}, "notes": ["The hole leaves the supercell charged. The DFT code adds 0.12 eV for its periodic images, with the electrons' permittivity of 13.9 to 15.6 that it gives in r²SCAN.", "Counted from the valence band's top, an energy tells as much of that top as of the atom's charge, and a spectrum that is counted from the Fermi level would lie higher.", "If the valence band's top is mainly of the p states of Te, spin–orbit coupling would raise it, and the energy with it, by tenths of an eV.", "The energies are the calculation's own, with no measured line to set their scale. In the supercell, the DFT code's search for a lower state of the electrons was off. Satellites, vibrations and surfaces are left out.", "The remaining notes are on the crystal's structure and ground state.", "r²SCAN+rVV10 puts Cu's and Ag's filled d levels too high, so such a compound's gap is typically 0.6 to 1.1 eV too narrow, and can close.", "With spin–orbit coupling a gap in r²SCAN+rVV10 is usually too narrow, so it needn't be nearer the real one than the gap without."], "values": {"binding_energy_from_the_valence_band_top_eV": 402.62, "counted_from": "the valence band's top"}, "structure": {"cell": {"a": 6.218, "c": 12.299}, "sites": [["Cu", "4d", 0, 0.5, 0.25], ["Cd", "2a", 0, 0, 0], ["Sn", "2b", 0, 0, 0.5], ["Te", "8i", 0.2479, 0.2479, 0.358]], "relaxed_in": "r²SCAN+rVV10", "starting_structure": "a calculated one from the Materials Project"}, "ground_state": {"method": "r²SCAN+rVV10", "program": "dft", "energy_above_hull_meV_per_atom": 12, "magnetic_order": "none"}, "notes_on_the_results": {"notes": ["The same calculation in plain r²SCAN gives 405.25 eV. Part of that difference is the core's own, and alike in all of the element's crystals."]}, "run_times": {"this_property": ["HSE06 single point (8 atoms, 72 k-points): 36 s on 16 vCPUs (AMD EPYC).", "r²SCAN DFPT permittivity and Born charges with their ground state (8 atoms, 147 k-points, 9×9×9 k-mesh for the density and further k-points of its own for the field's response): 71 s on 16 vCPUs (AMD EPYC).", "pydefect, image-charge correction: 2 s on 4 vCPUs (AMD EPYC).", "HSE06 ΔSCF core-level binding energy from a ground state and a spin-polarised core-hole run (64 atoms, 9 k-points): 62 min on 32 vCPUs (AMD EPYC).", "r²SCAN+rVV10 single point (8 atoms, 72 k-points): 12 s on 4 vCPUs (AMD EPYC).", "r²SCAN single point (8 atoms, 72 k-points): 8 s on 4 vCPUs (AMD EPYC).", "r²SCAN ΔSCF core-level binding energy from a ground state and a spin-polarised core-hole run (64 atoms, 9 k-points): 4.3 min on 16 vCPUs (AMD EPYC).", "Together these used 35 vCPU-hours."]}}